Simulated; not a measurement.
{"formula": "BaSnOTe", "space_group": "Pnma", "property": "lattice thermal conductivity", "of": {"temperature_K": 600}, "method": {"name": "the phonons' Boltzmann equation with three-phonon, four-phonon and isotope scattering, and wave-like tunnelling between branches, on forces from r²SCAN+rVV10", "program": "The DFT code, phono3py 4.13 and FourPhonon 1.3, with our own scripts for the force constants", "known_error": "In our test of r²SCAN near 300 K on 7 crystals with such strongly damped phonons, it was typically a factor of 1.4 from the measured value, and mostly too low."}, "notes": ["The crystal is taken as perfectly ordered, and any mixing of its elements on one kind of site, as in a solid solution, would usually lower the conductivity, and greatly if their masses differ widely.", "The conductivity is a mean over directions, for the perfect lattice as it is at 0 K, whether or not that survives to this temperature.", "The force constants were fitted to the forces in 86 randomly displaced supercells, with Born charges found by perturbation theory with r²SCAN.", "The strongest bonds set the cubic forces' share, which says little of a loosely held atom.", "The carriers' medians are weighted by the heat that each mode carries, and that of the free path needn't be the product of the other two. These medians follow whichever modes still carry the heat, so more scattering can raise them.", "Branches are counted from the lowest at each wavevector.", "The phonons' mesh has 455 wavevectors, and a listed mode's share of the heat is that of all its equivalent wavevectors together. The modes nearest Γ also stand for the longer waves that the mesh misses, so their shares, and those of the lowest frequencies, depend on the mesh. The four-phonon rates are sampled at random, so the lifetime and share of a mode that is scattered mostly that way can be far off.", "Tunnelling between branches is in the conductivity, and is left out of the shares of the heat and of the medians.", "Wavevectors q are in the reciprocal axes of the conventional cell.", "The values leave out spin–orbit coupling.", "The remaining notes are on the crystal's structure and ground state.", "The gap in r²SCAN+rVV10 is typically 20 to 30% too narrow, by our tests."], "caution": "Some of these results are doubtful; see the notes after them.", "structure": {"cell": {"a": 8.178, "b": 4.512, "c": 12.079}, "sites": [["Ba", "4c", 0.1869, 0.25, 0.0576], ["Sn", "4c", 0.0744, 0.25, 0.7468], ["O", "4c", 0.4713, 0.25, 0.6027], ["Te", "4c", 0.1472, 0.25, 0.3503]], "relaxed_in": "r²SCAN+rVV10", "starting_structure": "a calculated one from the Open Quantum Materials Database"}, "values": {"conductivity_W_per_m_K": 0.58, "conductivity_by_axis_W_per_m_K": {"a": 0.43, "b": 0.71, "c": 0.59}, "isotopically_pure_conductivity_W_per_m_K": 0.58, "conductivity_in_100_nm_grains_W_per_m_K": 0.53, "conductivity_by_axis_within_one_100_nm_grain_W_per_m_K": {"a": 0.41, "b": 0.65, "c": 0.54}, "frequency_below_which_heat_is_carried_in_100_nm_grains_cm-1": {"50%": 35, "90%": 99}, "percent_of_heat_by_the_lowest_three_branches_in_100_nm_grains": 56, "lattice_thermal_diffusivity_mm2_per_s": 0.4, "isochoric_heat_capacity_MJ_per_m3_K": 1.46, "heat_carriers": {"median_free_path_nm": 6.0, "median_speed_km_per_s": 1.7, "median_lifetime_ps": 3.2, "percent_of_heat_capacity_that_carries_half_the_heat": 1.1}, "frequency_below_which_heat_is_carried_cm-1": {"50%": 33, "90%": 94}, "percent_of_heat_by_frequency_cm-1": {"0 to 20": 27, "20 to 40": 34, "40 to 60": 15, "60 to 80": 9, "80 to 100": 6, "100 to 120": 3, "120 to 140": 1, "over 140": 5}, "percent_of_heat_by_branch": {"1": 22, "2": 19, "3": 20, "4": 4, "5": 5, "6": 2, "7 to 48": 28}, "modes_that_carry_the_most_heat": [{"branch": 3, "at": "q = (0, 1/13, 0)", "equivalent_wavevectors": 2, "frequency_cm-1": 19, "speed_km_per_s": 3.3, "lifetime_ps": 17, "percent_of_heat": 3.6}, {"branch": 3, "at": "q = (0, 1/13, 1/5)", "equivalent_wavevectors": 4, "frequency_cm-1": 28, "speed_km_per_s": 3.4, "lifetime_ps": 6.5, "percent_of_heat": 2.5}, {"branch": 3, "at": "q = (1/7, 0, 1/5)", "equivalent_wavevectors": 4, "frequency_cm-1": 26, "speed_km_per_s": 3.1, "lifetime_ps": 7.3, "percent_of_heat": 2.3}, {"branch": 3, "at": "q = (1/7, 1/13, 1/5)", "equivalent_wavevectors": 8, "frequency_cm-1": 34, "speed_km_per_s": 3.1, "lifetime_ps": 3.6, "percent_of_heat": 2.1}, {"branch": 1, "at": "q = (0, 0, 1/5)", "equivalent_wavevectors": 2, "frequency_cm-1": 12, "speed_km_per_s": 2.0, "lifetime_ps": 26, "percent_of_heat": 2.0}, {"branch": 1, "at": "q = (0, 1/13, 0)", "equivalent_wavevectors": 2, "frequency_cm-1": 13, "speed_km_per_s": 2.2, "lifetime_ps": 20, "percent_of_heat": 1.9}, {"branch": 3, "at": "q = (0, 0, 1/5)", "equivalent_wavevectors": 2, "frequency_cm-1": 17, "speed_km_per_s": 3.1, "lifetime_ps": 10, "percent_of_heat": 1.8}, {"branch": 2, "at": "q = (1/7, 1/13, 1/5)", "equivalent_wavevectors": 8, "frequency_cm-1": 19, "speed_km_per_s": 1.8, "lifetime_ps": 8.8, "percent_of_heat": 1.8}], "heat_capacity_weighted_anharmonic_linewidth_percent_of_frequency": 6.6, "that_linewidth_without_four_phonon_scattering_percent": 4.2, "cubic_forces_at_classical_thermal_displacements_percent_of_harmonic": 29, "four_phonon_percent_of_heat_carrying_phonons_scattering": 21, "tunnelling_percent_of_conductivity": 33}, "ground_state": {"method": "r²SCAN+rVV10", "program": "dft", "energy_above_hull_meV_per_atom": 44, "magnetic_order": "none"}, "notes_on_the_results": {"notes": ["The conductivity would be 23% higher without four-phonon scattering, and unchanged in the relaxation-time approximation.", "Our own correction for the longest sound waves, which phono3py's mesh samples poorly, gives 9% of the conductivity.", "The grains' walls are taken to scatter every phonon. The conductivity in grains includes 0.19 W/(m K) of tunnelling, which was calculated again with the walls' scattering added to the modes' widths. The values by axis within one grain include tunnelling.", "Tunnelling isn't calculated again for the mean values without four-phonon scattering and with one isotope of each element, but is held at 0.19 W/(m K).", "By the fitted force constants, the lowest optical mode at Γ is 40 cm⁻¹, moving the atoms mostly along a, with 56% of its kinetic energy on Te and 39% on Sn; and the lowest mode of the waves that double the cell, at q = (0, 0, 1/2), is 27 cm⁻¹, moving the atoms mostly along a, with 40% of its kinetic energy on Te, 32% on Sn and 25% on Ba. Under 40 cm⁻¹ the fit can be off by tens of cm⁻¹, and can hide a weak instability. A mode can be low because its atoms are heavy, so these shares needn't show which atom is held most loosely.", "At 600 K its phonons are strongly damped. Heat then also shifts their frequencies, which is left out, and can change the value by a third or more.", "A separate calculation of its harmonic spectrum, by frozen waves, found no imaginary mode at its own wavevectors."]}, "run_times": {"this_property": ["Drawing of randomly displaced supercells: 2 s on 4 vCPUs (AMD EPYC).", "r²SCAN+rVV10 single point, 90 runs: from 14 s (64 atoms, 4 k-points) to 64 s (80 atoms, 2×2×2 k-mesh) on 16 vCPUs, summing to 36 min.", "r²SCAN DFPT permittivity and Born charges with their ground state (16 atoms, 48 k-points, 240-point k-mesh for the density and further k-points of its own for the field's response): 2.5 min on 16 vCPUs (AMD EPYC).", "phono3py and FourPhonon, phonon Boltzmann transport with three-phonon scattering and randomly sampled four-phonon processes, after a fit of force constants to given forces (16 atoms, 455 three-phonon q-points): 3.0 min on 16 vCPUs (Intel Xeon).", "Together these used 11 vCPU-hours."]}}